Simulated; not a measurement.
{"formula": "Li2ZnBr4", "space_group": "Pnma", "property": "vacancy", "of": {"defect": "Li vacancy", "site": ["Li", "4c", 0.2335, 0.25, 0.5017], "charge": 0}, "method": {"name": "r²SCAN supercell, relaxed in a fixed cell", "program": "dft", "known_error": "In 25 pure metals the vacancy's energy was 0.3 eV from the measured one on average and up to 1.1 eV off, and five vacancies other than O's in compounds with a gap were 0.2 to 1.1 eV too low; no alloy or metallic compound was checked, and of magnetic compounds only two oxides, whose O vacancies were 0.3 and 0.9 eV too high."}, "notes": ["It is in a supercell of 84 atoms that repeats every 10.2 Å.", "In the compound the chemical potential of Li is at most its element's, and wherever it is lower, the vacancy costs less by as much.", "Only the neutral defect was calculated, though in a crystal with a gap a charged one may cost less.", "An element's sites are numbered in the order in which the structure lists them.", "The remaining notes are on the crystal's structure and ground state.", "The gap of a halide in r²SCAN is typically 25 to 35% too narrow, by our tests."], "caution": "Some of these results are doubtful; see the notes after them.", "values": {"formation_energy_with_its_atom_put_in_its_element_eV": 4.55, "the_same_with_no_atom_moved_eV": 4.65, "element_as": "bcc Li (space group Im-3m)", "change_of_net_moment_muB": null}, "structure": {"cell": {"a": 13.609, "b": 7.878, "c": 6.465}, "sites": [["Li", "4a", 0, 0, 0], ["Li", "4c", 0.2335, 0.25, 0.5017], ["Zn", "4c", 0.4127, 0.25, 0.0909], ["Br", "4c", 0.0749, 0.25, 0.2505], ["Br", "4c", 0.4109, 0.25, 0.7228], ["Br", "8d", 0.1662, 0.5076, 0.7515]], "relaxed_in": "r²SCAN", "starting_structure": "a measured one from the Crystallography Open Database"}, "ground_state": {"method": "r²SCAN", "program": "dft", "energy_above_hull_meV_per_atom": 3, "magnetic_order": "none"}, "notes_on_the_results": {"notes": ["Of the sites that DFT relaxed, the cheapest is Li2.", "Relaxing moves the nearest atoms: 6 Br by up to 0.12 Å outwards.", "It has no moment in this cell, where both spins share an odd number of electrons equally, though a lone vacancy would have at least one unpaired. The crystal's gap in r²SCAN is 4.52 eV, and the vacancy leaves 1.0 holes in the valence band or near it.", "Many real oxides, nitrides and halides trap a hole on one or two anions beside a cation's vacancy, and a functional without exact exchange tends to spread it. So such a vacancy's empty levels may lie much deeper in the gap, and nothing here shows that it is a shallow acceptor.", "A learned potential (PET-OMat) gave DFT its first guesses, and found no other low minimum by pushing the atoms around this vacancy. Also relaxed: Li1, at the same energy (its largest move is Li's 0.13 Å)."]}, "run_times": {"this_property": ["The learned potential PET-OMat, relaxations of a supercell with a vacancy (83 atoms, 2 defect positions): 88 s on 16 vCPUs (AMD EPYC).", "r²SCAN relaxation in a fixed cell, 3 runs (4 k-points, 4 steps): from 17 s (83 atoms) to 24 s (84 atoms) on 16 vCPUs (AMD EPYC), summing to 64 s.", "r²SCAN single point, 9 runs: from 13 s (83 atoms, 4 k-points) to 39 s (83 atoms, 4 k-points, spin-polarised) on 16 vCPUs (AMD EPYC), summing to 3.8 min.", "r²SCAN single point, 2 runs (28 atoms): 14 s (12 k-points) and 29 s (36 k-points) on 4 vCPUs (AMD EPYC).", "Together these used 1.7 vCPU-hours.", "Its runs, timed or not, include those on the perfect crystal, but not any shared ones behind its element's energy."]}}